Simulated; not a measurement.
{"film": "amorphous InGaZnO₄ (cooled at 3 K/ps)", "defect": "one F in place of an O", "series": "F atoms in place of O in amorphous InGaZnO₄ (cooled at 3 K/ps), from site to site", "method": "Plane-wave PAW DFT in our DFT code, at the one k-point (¼, ¼, ¼) and at the film's own fixed lattice. r²SCAN found the structures, with the middle of a smooth cutoff at 330 eV in the searches and then at 540 eV. HSE06, DD-PBE0 and HISS are single points at those structures, at 510 eV. DD-PBE0 has 1/ε∞ = 0.275 of exact exchange, by the film's calculated ε∞, and HISS is a double range-separated hybrid. An even number of electrons was relaxed without spin, and then tested for a lower magnetic state in r²SCAN, but not in the hybrids. \"HSE06, relaxed\" is no single point, but has each structure converged again in HSE06. At each charge DFT relaxed starting structures about the site. Where a first round of those gave a form of the wanted sort, with an even number of electrons, a learned potential proposed more. The lowest form of that sort was taken, which needn't be the lowest in the cell. Where hops were searched, it then settled, step by step, into any lower minimum that it reaches with its charge kept, either over less than 0.2 eV or, if that minimum is no hop away, by a way no higher than its lowest hop. The film wasn't annealed about it. At +1 it's the ion F⁻ at the chosen O's site, or within 2.5 Å of it. At −1, r²SCAN searched for a form that traps two further electrons on metals, of which one lies within 4.2 Å of that site or of the ion. Where there is none, or the level (+1/−1) lies over the conduction edge, it's a shallow donor as far as this search shows, and any such trap is at most metastable. Its starts had the ion at or beside its site, so that form and level are for an ion that has had no time to diffuse away. Parting into a neutral vacancy and a distant ion is often lower, and is estimated apart, where both were calculated. That adds the vacancy's formation energy to that of the added ion that is its cell's lowest in r²SCAN, with no interaction or barrier. Charge 0 wasn't searched, since all three traps of one electron that we tested gave it to the band in a larger cell. A formation energy has the Fermi level at the same method's conduction edge, counts F from ½F₂ and O from ½O₂ at rest, and has Kumagai and Oba's correction for a charge's images. A level (q/q′) is the Fermi level at which those charges' lowest forms tie. Unless they say otherwise, levels are counted from the same method's conduction edge in the perfect cell, with its atoms at rest, so a positive one is in the band. The valence edge is that cell's highest filled level, and a level under it means that the holes would rather be in the band. Two charges' forms may lie at different places, and what is calculated from both then includes the energy of that move. The edges are from a 2×2×2 mesh through Γ. Electrons that spread over more than a quarter of the atoms are the band's, and give no value. Atoms' charges and spins, lengths and harmonic wavenumbers are r²SCAN's, the last with all but the defect's own atoms held. A free energy adds the ideal gases, those atoms' modes and an O₂'s spin states, less the chosen O's three modes for each O of the film that those atoms include or replace, and no other change in the film's vibrations or edges. To see whether the glass itself had relaxed, each of r²SCAN's forms was undone and relaxed, which can miss a gain. A form one hop away wasn't, and may include one. It's the end of a hop that was recorded, and others may end lower. In, Ga and Zn count as bonded to O, F or N within 2.65, 2.35 and 2.5 Å, and to Cl within 0.35 more. Two anions are bonded within 2.1 Å, or 2.3 with Cl. A metal's count of O leaves out an added O₂. Its bond to O is broken or made if it passes that length by 0.15 Å on both sides. Coordinates are in Å from the middle of the defect's anions, or from the O that has most of a lone hole, as are a form's distances to the chosen site and to other forms. The film's change leaves out any atom that is added or taken out, with its bonds.", "film's_making": "The film is modelled by 8 cubic, periodic and stoichiometric cells of 168 atoms, with no surface and no hydrogen of their own. A learned potential cooled each from a melt, at 3 K/ps from 1,900 to 700 K, at no pressure. r²SCAN relaxed the cells to zero pressure, though a cube keeps a shear stress of about 1 GPa, and aged them: it put a vacancy (neutral, and +2) or a proton at each O, or a hydride beside each metal atom, relaxed, undid that and relaxed again, and kept any form that was over 0.04 eV lower with no O–O or metal–metal bond. A wider search can still find lower ones. A sputtered or ALD film isn't made so, and its structure may differ.", "known_errors": "At 30 sites of ten such defects in three compositions, r²SCAN's search was repeated with up to twice the starts and other random shakes. Of their 55 forms, 51 kept their energy within 0.05 eV. The other four differed by 0.3 to 0.5 eV (20 to 35% of r²SCAN's mean gap), two each way, so a search can miss a lower form. The two that fell were among the five traps beside F or Cl, so the level (+1/−1) may well be too high, there by 0.15 eV. In cells four times as large, relaxed again in r²SCAN at the lower cutoff and with no new search, 55 formation energies moved by 0.13 eV, and 39 levels by 0.12 (root mean squares; both about 9% of that gap). Those of charged added O, of two holes and of two trapped electrons moved by up to 0.5. At the same structures, 16 r²SCAN levels differed in VASP by 0.04 eV, and 47 formation energies by 0.08 (root mean squares; 3 and 6% of that gap). From each method's conduction edge, 27 two-electron levels of added O, and of N, F or Cl in an O's place, lay on average 0.60 eV higher in r²SCAN than in the RPA with G₀W₀'s edge, and 0.42 higher in HSE06 (20 and 14% of G₀W₀'s gap). DD-PBE0's and HISS's differed from the RPA's by 2 and 4% of it (root mean squares).", "lab_check": "No energy or level of this defect in an amorphous film was compared with a measurement, so those and their trends with composition are unchecked. In crystals, the enthalpies of making ZnF₂ and GaF₃ from their metals' oxides and F₂, with O₂ given off, were compared with measured ones, at 298 K and with r²SCAN's harmonic modes. HSE06's were 2.5% off (0.05 eV for each F; a root mean square), within our bar of 0.2 eV, r²SCAN's and DD-PBE0's 3%, and HISS's 6%. In crystalline In₂O₃ and ZnO, r²SCAN's search found no form that traps further electrons. That agrees with measured films of In₂O₃ and (Mg,Zn)O, in which F is a shallow donor, though most of their F gives no carrier. HSE06's gap of amorphous InGaZnO₄ is 21% under measured ones, and DD-PBE0's and HISS's are 8 to 9% over.", "cell": {"atoms": "In24 Ga24 Zn24 O96", "side_Å": 12.88, "film's_density_g/cm³": 5.88}, "site": "cell 5, site 112 (In2GaZn), an O that was chosen at random, apart from its cell's others", "that_O_in_the_perfect_film": {"its_metals_(and_how_many_O_each_has)": "Zn at 1.96 Å (5 O), Ga at 2.02 Å (6 O), In at 2.19 Å (6 O), In at 2.26 Å (5 O)", "Bader_charge_e": -1.29, "electron's_potential_energy_over_the_mean_at_O_eV": -0.13, "atoms_within_3.5_Å_of_it_xyz": "O 0.00 0.00 0.00; Zn 1.23 -1.47 0.41; Ga 0.49 0.56 -1.88; In -1.91 -0.09 1.08; In 0.50 2.05 0.80; O 1.99 -0.82 -1.66; O 1.42 2.16 -1.10; O -1.50 2.06 1.21; O -1.10 1.79 -2.08; O -0.42 -0.99 -2.85; O -0.63 0.15 3.00; O 0.63 -3.05 -0.84; O 1.87 1.56 2.19; O 0.54 -2.61 1.94; O -3.32 0.10 -0.45; Ga 0.95 -2.18 -2.46"}, "cell's_gap_eV": {"r²SCAN": 1.35, "HSE06": 2.49, "DD-PBE0": 3.43, "HISS": 3.4, "HSE06, relaxed": 2.57}, "calculated_static_permittivity_in_the_correction": 12.8, "charges": [{"charge": "+1", "starting_structures": "24", "it_is": "a fluoride ion", "its_anions": [{"atom": "F", "its_metals_(and_how_many_O_each_has)": "Ga at 2.10 Å (5 O), Zn at 2.17 Å (4 O), In at 2.19 Å (5 O)", "Bader_charge_e": -0.8}], "from_the_chosen_site_Å": 0.41, "film's_change": {"furthest_move": "Zn by 1.06 Å", "move_over_0.5_Å": "2 Zn, 2 O and 1 In", "bonds_broken": "2 Zn–O", "bonds_made": "1 In–O and 1 Zn–O"}, "atoms_within_3.5_Å_xyz": "F 0.00 0.00 0.00; Ga 0.65 0.94 -1.76; Zn 1.56 -1.44 0.47; In -1.79 0.31 1.21; O 2.09 -0.49 -1.44; O -1.33 2.34 0.77; O -0.25 -0.61 -2.73; O 1.39 2.44 -0.77; O 0.75 -2.85 -0.81; O 0.60 -2.24 2.00; O -0.51 0.60 3.04; In 0.61 2.81 1.29; Ga 1.08 -1.83 -2.34; O -1.04 2.08 -2.15; O -3.22 0.39 -0.32", "its_own_atoms'_wavenumbers_cm⁻¹": [377, 239, 175], "formation_energy_eV": {"r²SCAN": -1.12, "HSE06": -0.78, "DD-PBE0": -0.37, "HISS": -0.3, "HSE06, relaxed": -0.74}, "of_which_the_images'_correction_in_r²SCAN_eV": 0.07, "to_add_for_a_free_energy_eV": {"against": "1 bar of F₂ and 0.2 bar of O₂", "100 °C": -0.07}}, {"charge": "−1", "starting_structures": "48, of which 31 shared their charge with a band, or had no bond to hold it", "it_is": "a fluoride ion, with two electrons trapped near it", "its_anions": [{"atom": "F", "its_metals_(and_how_many_O_each_has)": "Ga at 2.10 Å (5 O), Zn at 2.14 Å (5 O), In at 2.17 Å (5 O)", "Bader_charge_e": -0.8}], "trapped_electrons": {"of_the_highest_filled_level": "In with 4 O has 23% (and gains 0.75 e), Zn with 4 O has 10% (and gains 0.20 e)", "closest_of_those_metals": "In–Zn at 2.78 Å, against 3.60 in the perfect film"}, "from_the_chosen_site_Å": 0.43, "film's_change": {"furthest_move": "O by 1.30 Å", "move_over_0.5_Å": "1 O and 1 In", "bonds_broken": "1 Ga–O", "bonds_made": "2 Zn–O"}, "atoms_within_3.5_Å_xyz": "F 0.00 0.00 0.00; Ga 0.76 0.95 -1.71; Zn 1.72 -0.99 0.79; In -1.63 0.31 1.39; O 2.23 -0.44 -1.30; O -0.14 -0.64 -2.64; O -0.81 2.30 1.48; O 0.89 -2.74 -0.61; O 2.10 0.62 1.96; O -0.87 2.06 -1.93; O 1.57 2.44 -0.78; O -3.02 0.38 -0.22; Ga 1.22 -1.81 -2.17; O 0.79 -2.35 2.13; In 1.25 2.70 1.43; O -0.50 0.28 3.28; Ga -2.63 1.61 -1.48", "its_own_atoms'_wavenumbers_cm⁻¹": [378, 254, 196], "trapped_electrons'_Kohn–Sham_level_from_the_conduction_edge_eV": {"r²SCAN": 0.16, "HSE06": -0.23, "DD-PBE0": -1.0, "HISS": -0.55, "HSE06, relaxed": -0.5}, "formation_energy_eV": {"r²SCAN": 0.6, "HSE06": 0.52, "DD-PBE0": 0.18, "HISS": 0.44, "HSE06, relaxed": 0.46}, "of_which_the_images'_correction_in_r²SCAN_eV": 0.09, "to_add_for_a_free_energy_eV": {"against": "1 bar of F₂ and 0.2 bar of O₂", "100 °C": -0.07}}], "between_the_charges'_forms_in_r²SCAN_Å": {"+1 and −1": 0.2}, "levels_from_the_conduction_edge_eV": {"(+1/−1)": {"r²SCAN": 0.86, "HSE06": 0.65, "DD-PBE0": 0.27, "HISS": 0.37, "HSE06, relaxed": 0.6}}, "stablest_of_these_charges_at_the_conduction_edge,_before_any_hop": {"r²SCAN": "+1", "HSE06": "+1", "DD-PBE0": "+1", "HISS": "+1", "HSE06, relaxed": "+1"}, "those_methods_agree_on_it": true, "formation_energy_of_this_site's_bare_vacancy,_before_any_settling_elsewhere,_by_charge_eV": {"+2": {"r²SCAN": 3.21, "HSE06": 3.48, "DD-PBE0": 4.34, "HISS": 4.65}, "0": {"r²SCAN": 4.15, "HSE06": 4.11, "DD-PBE0": 4.2, "HISS": 4.71, "HSE06, relaxed": 4.07}}, "energy_of_filling_it_from_½F₂,_with_electrons_at_the_conduction_edge_eV": {"from charge 0 to +1": {"r²SCAN": -5.27, "HSE06": -4.89, "DD-PBE0": -4.57, "HISS": -5.01, "HSE06, relaxed": -4.8}, "from charge +2 to +1": {"r²SCAN": -4.33, "HSE06": -4.26, "DD-PBE0": -4.71, "HISS": -4.95}}, "if_it_parts_into_that_vacancy_and_a_distant_ion": {"added_ions_compared_in_this_cell": 2, "formation_energy_of_the_lowest_at_−1_eV": {"r²SCAN": -3.55, "HSE06": -3.52, "DD-PBE0": -3.95, "HISS": -4.13, "HSE06, relaxed": -3.55}, "its_sum_with_the_neutral_vacancy's_eV": {"r²SCAN": 0.6, "HSE06": 0.59, "DD-PBE0": 0.25, "HISS": 0.58, "HSE06, relaxed": 0.52}, "that_sum_over_the_searched_form_at_−1_eV": {"r²SCAN": 0.0, "HSE06": 0.07, "DD-PBE0": 0.07, "HISS": 0.14, "HSE06, relaxed": 0.06}, "level_(+1/−1)_with_that_sum,_from_the_conduction_edge_eV": {"r²SCAN": 0.86, "HSE06": 0.69, "DD-PBE0": 0.31, "HISS": 0.44, "HSE06, relaxed": 0.63}}, "notes": ["At charge +1, this is the form into which it settled while its hops were searched, 0.22 eV under the first search's lowest in r²SCAN. ", "At charge −1, in r²SCAN and HSE06, the highest filled level lies over the conduction edge or within 0.3 eV of it, so in a larger cell the band may take its electrons.", "In r²SCAN, HSE06, DD-PBE0, HISS and relaxed HSE06 it's a shallow donor here, unless the ion can leave its site behind, and this form at −1 is at most metastable."], "note_on_the_runs": "A run of rough relaxations has up to four, with the time of all and the steps of the longest.", "run_times": ["rough r²SCAN relaxations of a search, in our DFT code, 31 runs (168 atoms): 101 to 1,733 s each on 4 vCPUs (AMD EPYC, Intel Xeon).", "relaxations with a learned potential, and not DFT (168 atoms): 7 s on one shared H100.", "r²SCAN relaxation and single point, in our DFT code, 5 runs (168 atoms): 216 to 540 s each on 8 vCPUs (AMD EPYC, Intel Xeon).", "single points in HSE06, DD-PBE0, HISS, with the search for lower states, in our DFT code, 3 runs (168 atoms): 40 to 58 s each on one H100.", "HSE06 relaxation and single point, in our DFT code, 3 runs (168 atoms): 24 to 29 s each on one H100.", "r²SCAN force constants by finite differences, in our DFT code, 4 runs (168 atoms): 215 to 705 s each on 8 vCPUs (AMD EPYC, Intel Xeon).", "the molecule F₂ in each method, with its modes, in our DFT code (2 atoms): 213 s on 8 vCPUs (Intel Xeon).", "the molecule O₂ in each method, in our DFT code (2 atoms): 256 s on 8 vCPUs (AMD EPYC).", "rough r²SCAN relaxations of a search, in our DFT code (168 atoms): 42 s on 8 vCPUs (Intel Xeon).", "single points in HSE06, DD-PBE0, HISS, with the search for lower states, in our DFT code (168 atoms): 40 s on one H200.", "HSE06 relaxation and single point, in our DFT code (168 atoms): 27 s on one H200.", "single points in r²SCAN, HSE06, DD-PBE0, HISS, with the search for lower states, in our DFT code (168 atoms): 118 s on one H200.", "single points in HSE06, with the search for lower states, in our DFT code (168 atoms): 39 s on one H200."]}